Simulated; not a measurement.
{"formula": "Mg2Ir2Al", "space_group": "P4/mbm", "property": "Mössbauer parameters", "of": {"nucleus": "193Ir"}, "method": {"name": "r²SCAN", "program": "dft", "known_error": "These runs use's own PAW data, which differ from the ground state's."}, "notes": ["Spin–orbit coupling is left out, which can move the gradients at and beside Ir. In our tests it moved some heavy elements' by next to nothing, and Bi's in Bi₂Se₃ by over half."], "structure": {"cell": {"a": 6.306, "c": 4.207}, "sites": [["Mg", "4g", 0.1658, 0.6658, 0], ["Ir", "4h", 0.3604, 0.8604, 0.5], ["Al", "2b", 0, 0, 0.5]], "relaxed_in": "r²SCAN", "starting_structure": "a calculated one from the Alexandria database"}, "values": {"sites": {"Ir": {"isomer_shift_mm_per_s": 0.6, "quadrupole_splitting_mm_per_s": -1.42, "Vzz_1e21_V_per_m2": -9.1, "asymmetry": 0.26, "Vzz_axis": "at right angles to c"}}}, "ground_state": {"method": "r²SCAN", "program": "dft", "energy_above_hull_meV_per_atom": 84, "magnetic_order": "none"}, "notes_on_the_results": {"notes": ["The parameters are for atoms at rest. Velocities are for the γ ray of 73 keV. The splitting has the sign of eQVzz, for the ground level's tabulated quadrupole moment Q of +751 mb (Stone, IAEA, INDC(NDS)-0833, 2021).", "By Löwdin's projections in the DFT code, Ir's d orbitals hold 8.45 electrons, and dxy + dx²−y² − (dxz + dyz)/2 − dz² is +0.01, with z along the axis of Vzz. These counts move charge from anions to cations, so they compare only between sites with like neighbours, and to about 0.03 electron. A positive imbalance makes Vzz more positive, but uneven p orbitals, which aren't counted, often outweigh it.", "The isomer shift is against Ir metal, from the density at the nucleus by a straight line that is fitted to the measured shifts of 7 sites. So few sites make the known error itself unsure, and five of them are complex ions, which we calculated in salts of our own choice."]}, "run_times": {"this_property": ["r²SCAN single point with electric field gradients (10 atoms, 2,268 k-points): 49 s on 4 vCPUs (Intel Xeon).", "r²SCAN single point with electric field gradients on a coarser k-mesh as a check (10 atoms, 1,078 k-points): 23 s on 4 vCPUs (Intel Xeon).", "r²SCAN single point (10 atoms, 512 k-points): 31 s on 4 vCPUs (Intel Xeon).", "Together these used 6.9 vCPU-minutes."]}}